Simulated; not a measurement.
{"formula": "Bi2NiO6", "space_group": "P4_2/mnm", "property": "refractive index and optical absorption", "method": {"name": "r²SCAN+U by independent particles, moved to HSE06's gap, without excitons, local fields, phonons or spin–orbit coupling", "program": "dft"}, "notes": ["HSE06 can hold up moments and open a false gap in a compound that is really a metal, as many with one d electron or a mixed valence are.", "The remaining notes are on the crystal's structure and ground state.", "The ground state's band edges weren't searched for again with spin–orbit coupling, so its gap with that may be too wide. The ground state's two gaps alone don't show whether spin–orbit coupling has inverted the bands.", "In our tests on oxides of divalent Mn or Ni, the gap in r²SCAN with a U was mostly too narrow, by up to 1.8 eV.", "r²SCAN+U can choose the wrong magnetic order, or give one to a crystal that really has none."], "caution": "Some of these results are doubtful; see the notes after them.", "structure": {"cell": {"a": 4.83, "c": 9.727}, "sites": [["Bi", "4e", 0, 0, 0.3329], ["Ni", "2a", 0, 0, 0], ["O", "4f", 0.3012, 0.3012, 0], ["O", "8j", 0.309, 0.309, 0.3366]], "relaxed_in": "r²SCAN+U (U = 2.4 eV on Ni)", "starting_structure": "a calculated one from the Materials Project"}, "values": {"refractive_index_at_589_nm": null, "onset_of_direct_absorption_at_1_per_μm_eV": null}, "ground_state": {"method": "r²SCAN+U", "program": "dft", "energy_above_hull_meV_per_atom": 10, "magnetic_order": "antiferromagnetic"}, "notes_on_the_results": {"notes": ["The unshifted direct gap is under 0.15 eV. The dipoles grow as one over that gap, and a shift doesn't shrink them, so the absorption near the edge can be far too high. So none of the figures in these notes is given as a value.", "Optical spectrum by independent particles, in the DFT code with r²SCAN+U, without excitons, local fields, phonons or spin–orbit coupling. Every transition is moved up by 0.45 eV, which makes the least direct gap 0.60 eV, as in HSE06. The band gap in HSE06 is 0.57 eV, and without phonons nothing is absorbed between the two.", "The transition across r²SCAN+U's least direct gap is forbidden or nearly so: its Kane energy 2|p|²/m is under 0.01 eV. The first one at that point whose mean Kane energy is 1 eV or more lies 1.79 eV higher.", "Averaged over polarisations, absorption reaches 1 per μm (10⁴ cm⁻¹) at 0.74 eV, which is 0.17 eV above the band gap of 0.57 eV, and 10 per μm at 2.27 eV. At 589 nm (2.10 eV) it is 9.0 per μm.", "The polarisations' onsets lie close together: their spread, from where one reaches 1 per μm to where all do, is 0.05 eV.", "Up to 8 eV, the mean ε₂ has peaks of 3.4 at 0.9 eV, 4.2 at 3.0 eV and 4.8 at 4.8 eV.", "With the ions held, the mean permittivity is 7.57 in the static limit, for a long-wave index of 2.75 and a birefringence of 0.090. At 589 nm the mean refractive index is 2.65 (2.53 across c and 2.89 along c), with a birefringence of 0.361. That photon's energy lies above the direct gap, so the index there is the real part of a complex one, and can change fast with the wavelength. The mean index rises by 0.0906 from 656 to 486 nm, for an Abbe number of 18.2, which doesn't count, since the crystal absorbs at or near those wavelengths.", "Sunlight (AM1.5G) offers 63.8 mA/cm² above the band gap of 0.57 eV, of which a film 500 nm thick on a mirror, with no reflection at its front, absorbs 58.7. With only the radiative loss of a perfect absorber with that gap, the film's efficiency would be 16.4%.", "The shift exceeds the gap that it corrects, so the strength of the absorption near the edge is uncertain. In a magnet one shift for all transitions is crude, and those within an ion's own shell, which colour many such crystals, are missing. With Bi, spin–orbit coupling could lower the edge by as much as 1.2 eV. If p, d or f levels of Bi form a band edge, spin–orbit coupling mixes them, which can brighten a weak or forbidden transition, though not one that parity forbids.", "The order of its spins splits polarisations that the given structure makes alike, so the spread of the onsets is unsure, and the birefringence may owe something to that order."], "on_the_method": {"known_error": "Our tests don't cover a spectrum that fails its checks."}}, "run_times": {"this_property": ["HSE06 single point with band energies, 3 runs (36 atoms, 45 k-points, spin-polarised): from 5.1 min (bands at 2 k-points) to 9.2 min (bands at 7 k-points) on 32 vCPUs (AMD EPYC), summing to 20 min.", "PBEsol+U single point, 2 runs (36 atoms, 12 k-points, spin-polarised): 20 to 21 s each on 4 vCPUs (AMD EPYC).", "PBEsol+U search for the lowest filling of the orbitals (36 atoms, 12 k-points, spin-polarised, light settings): 16 s on 4 vCPUs (AMD EPYC).", "r²SCAN+U single point with independent-particle optics, 2 runs (36 atoms, 192 k-points, spin-polarised): 1.7 min (1 k-point for the optics, 61 empty bands) and 41 min (121 empty bands) on 16 vCPUs (AMD EPYC).", "Together these used 22 vCPU-hours."]}}